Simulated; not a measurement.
{"fragment": "[CH3][N]1[Si]2[N]([CH3])[C]12[CH3]", "formula": "SiC4H9N2", "face": "Ir(111)", "about": "Part of a network of reactions for the thermal atomic layer deposition of Ir on itself. The slab was cut from the crystal at rev-vdW-DF2's lattice (a = 3.859 Å), and is 11.1 Å thick, with its lowest 67% of atoms held. In rev-vdW-DF2's tests of this slab with Cl, CO and an adatom, a finer k-mesh than the energies' moved an energy of adsorption by up to 0.02 eV (1.0%), a wider cell (where the site was the same) by 0.05 eV (2.3%), and more held layers by 0.06 eV (2.9%), where the percentages are of those energies' mean size.", "method": "Plane-wave PAW DFT. rev-vdW-DF2 made the structures and vibrations, from starts that learned potentials proposed, and r²SCAN+rVV10, optB88-vdW and RPBE are single points on those structures. optB88-vdW is close kin to rev-vdW-DF2, so their agreement shows little, and RPBE has no dispersion, so it binds large fragments too weakly. A star marks what is adsorbed. Each fragment is alone in its cell on a clean face, where a film that grows is crowded and rough. Energies are electronic, with no zero-point energy unless they say so. The slab is Ir96, with its lowest 64 atoms held, in a cell of 1.03 nm² by 30 Å, with a dipole correction. Its k-mesh is 2×2 shifted for structures and 3×3 shifted for energies, which are extrapolated from a Gaussian smearing of 0.2 eV. Each energy had a search for lower electronic states. rev-vdW-DF2's also tested for a magnet, and the other methods have spin only where it found one. Free molecules and solids were relaxed in rev-vdW-DF2 too, in cells and meshes of their own, and each method has one cutoff for them and the slab. Atoms count as bonded within 1.22 times the sum of their covalent radii plus 0.1 Å, and hollows of different stacking aren't told apart. Wavenumbers are with the slab held still, so by the reduced mass the stretch of a bond to one of its atoms is too low, by up to about half where that atom is much the lighter.", "search": "The learned potential PET-MAD relaxed 112 starts, which were made by docking it at random sites. It then tried 96 changes to the lowest. Another learned potential relaxed 144 more starts. DFT relaxed 4 of the proposed structures.", "known_errors": ["Against 9 binding energies of H, O and small molecules on Ru, Rh and Ir, derived from measurements, the mean absolute error was 0.33 eV (29% of the mean size) in rev-vdW-DF2, 0.49 (43%) in r²SCAN+rVV10, 0.33 (29%) in optB88-vdW and 0.29 (25%) in RPBE. In rev-vdW-DF2, all of them were too strong. RPBE's error is mostly that of NH₃ and two alkanes, which it binds too weakly or not at all. In rev-vdW-DF2, 7 differences between them of over 0.2 eV (0.61 on average) were 25% off, and 100% had the right sign. So rev-vdW-DF2 missed our pass mark (0.2 eV and 25%, with differences under 50% off and 85% right in sign). Trends between faces are barely tested. No measured case had a halogen, a precursor or a large ligand, or was on Mo or a compound.", "A random 75 early fragments were searched again, about three times as hard and from another seed. In rev-vdW-DF2 that found a state over 0.1 eV lower (3% of a mean formation energy) in 6 of them, by at most 0.8 eV. The larger ones among them had had about 50 to 65 starts on PET-MAD, where later ones have 112."], "first_starts_that_became_something_else_on_PET-MAD": {"SiN(C(CH3)(NCH3))(CH3)*": 7, "cyclo[C(CH3)N(CH3)SiN(CH3)]*": 5, "cyclo[C(CH3)(NCH3)N(CH3)Si]*": 1}, "formation_energy_eV": {"reaction": "4 CH4(g) + 2 NH3(g) + SiH4(g) → [CH3][N]1[Si]2[N]([CH3])[C]12[CH3]* + 8.5 H2(g)", "rev-vdW-DF2": 1.07, "r²SCAN+rVV10": 1.34, "optB88-vdW": 1.08, "RPBE": 3.02, "range": "1.95 eV, 120% of their mean size (0.27 eV without RPBE)", "signs": "agree"}, "in_rev-vdW-DF2": {"bonded": "Si to 3 Ir", "bonds_to_the_slab_Å": {"Si6–Ir(s)": [2.33, 2.34, 2.56]}, "own_bonds_Å": {"C1–N5": 1.44, "N5–Si6": 1.88, "Si6–N7": 1.84, "N7–C8": 1.44, "N5–C12": 1.33, "Si6–C12": 2.32, "N7–C12": 1.34, "C12–C13": 1.49}, "bader_charge_e": 1.27, "bader_charges_e": {"C1": 0.37, "N5": -1.39, "Si6": 2.05, "N7": -1.41, "C8": 0.36, "C12": 1.0, "C13": 0.03}, "work_function_eV": {"clean": 5.75, "with_it": 3.58}, "d_band_centre_of_the_bonded_atoms_when_clean_eV": -2.13, "largest_move_of_a_slab_atom_Å": 0.11, "wavenumbers_cm-1": "35 43 50 53 70 80 92 124 152 166 172 257 272 291 313 553 560 586 609 796 911 1011 1059 1089 1106 1126 1139 1272 1352 1381 1398 1419 1424 1426 1433 1435 1440 1501 1554 2906 2910 2955 2961 2965 2983 2995 3008 3057", "structure_Å": "C1 0.00 0.00 3.63; H2 -0.40 -0.56 2.76; H3 -0.62 -0.25 4.50; H4 1.04 -0.34 3.79; N5 -0.07 1.41 3.32; Si6 -0.05 2.53 1.82; N7 -0.01 3.55 3.36; C8 -0.04 4.93 3.76; H9 -0.99 5.20 4.25; H10 0.80 5.17 4.43; H11 0.06 5.55 2.85; C12 -0.02 2.45 4.14; C13 0.01 2.46 5.63; H14 -0.77 3.12 6.02; H15 -0.12 1.45 6.03; H16 0.98 2.86 5.97; Ir(s) -1.49 1.94 0.08; Ir(s) 1.38 1.92 0.08; Ir(s) -0.06 4.36 0.04"}, "run_times": ["a search for a fragment's poses with the learned potential PET-MAD (112 atoms): 1,191 s on 16 vCPUs (AMD EPYC).", "relaxations with a learned potential, and not DFT (112 atoms): 28 s on one shared H100.", "rev-vdW-DF2 relaxation of a slab, 5 runs (96 to 112 atoms): 58 to 1,426 s each on 16 vCPUs (AMD EPYC, Intel Xeon).", "rev-vdW-DF2 single point on a slab, with a search for lower electronic states, 3 runs (96 to 112 atoms): 37 to 564 s each on 16 vCPUs (AMD EPYC).", "r²SCAN+rVV10 single point on a slab, with a search for lower electronic states, 2 runs (96 to 112 atoms): 276 to 397 s each on 16 vCPUs (AMD EPYC).", "optB88-vdW single point on a slab, with a search for lower electronic states, 2 runs (96 to 112 atoms): 70 to 152 s each on 16 vCPUs (AMD EPYC, Intel Xeon).", "RPBE single point on a slab, with a search for lower electronic states, 2 runs (96 to 112 atoms): 52 to 199 s each on 16 vCPUs (AMD EPYC, Intel Xeon).", "rev-vdW-DF2 force constants of an adsorbate by finite differences in the DFT code, 3 runs (112 atoms): 911 to 3,985 s each on 16 vCPUs (AMD EPYC, Intel Xeon)."]}